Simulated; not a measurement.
{"formula": "BaAgAu2In", "space_group": "I-4m2", "property": "optical response and colour of a metal", "method": {"name": "r²SCAN", "program": "dft", "known_error": "In our tests on 21 metals, its reflectance near 633 nm missed the measured one by 4 percentage points in the median, but by 19 to 28 in copper, TiN and AuAl₂, and in an earlier test by 38 in VN."}, "notes": ["The spectrum is that of independent particles, without local fields or spin–orbit coupling. The free electrons' damping isn't calculated, but taken as 0.1 eV. The transitions between bands are smeared by 0.1 eV, and their lifetimes, which would smooth peaks and dips, are left out.", "A reflectance is a flat surface's at normal incidence, and the colour is that of its mirror reflection in daylight. They and ε are means over polarisations. The film is free-standing and has that mean ε, and the sunlight is AM1.5G. The sphere is far smaller than the wavelength, and a value for a range is a mean over photon energy.", "r²SCAN puts the filled d bands of Ag and Au too high, so any transitions from them begin too low, in a true metal by some tenths of an eV.", "The lowest plasmon is taken as the first energy at which ε₁ rises through zero with an ε₂ under 2, or under 5 if that zero is sharp."], "structure": {"cell": {"a": 4.46, "c": 12.666}, "sites": [["Ba", "2a", 0, 0, 0], ["Ag", "2c", 0, 0.5, 0.25], ["Au", "4e", 0, 0, 0.3893], ["In", "2d", 0, 0.5, 0.75]], "relaxed_in": "r²SCAN", "starting_structure": "a calculated one from the Alexandria database"}, "values": {"unscreened_plasma_energy_of_free_electrons_eV": 4.9, "least_unscreened_plasma_energy_over_polarisations_eV": 4.33, "polarisation_of_plasmon_and_onset": "across c", "lowest_plasmon_eV": null, "interband_onset_eV": null, "reflectance_percent": {"450 nm": 53, "550 nm": 62, "633 nm": 70, "650 nm": 70}, "permittivity_at_633_nm": {"ε1": -12, "ε2": 12}, "interband_ε2": {"0.5 eV": 59, "0.75 eV": 46, "1 eV": 35, "1.25 eV": 28, "1.5 eV": 19, "2 eV": 10, "3 eV": 5.8, "5 eV": 5.2}, "plasmonic_quality_−ε1/ε2_at_633_nm": 1.1, "colour_CIELAB": {"L*": 84, "a*": 1, "b*": 9, "C*": 9}, "sunlight_absorbed_by_an_opaque_piece_percent": 33, "daylight_through_a_10_nm_film_percent": 40, "width_of_hyperbolic_range_eV": 0.0, "absorption_of_a_small_sphere_in_water_um2_per_um3": {"400 to 700 nm": 31, "700 to 1350 nm": 5.0}, "mean_interband_ε2_from_800_to_2500_nm": 36}, "ground_state": {"method": "r²SCAN", "program": "dft", "energy_above_hull_meV_per_atom": 28, "magnetic_order": "none"}, "notes_on_the_results": {"notes": ["The free electrons' plasma energy is 4.90 eV (5.2 across c and 4.3 along c). The plasmon is given for light polarised across c, where the crystal conducts best. That polarisation's ε₁ first rises through zero at 4.26 eV, but with an ε₂ of 4.3 that is too damped to count as a plasmon. With such a loss a zero counts only if its width is under a fifth of its energy, and this one's width is 2.48 eV. That polarisation has no plasmon up to 21 eV. By axis, the lowest plasmons are: none under 8 eV (a zero at 4.26 eV is too damped) across c and 6.96 eV (a zero at 3.70 eV is too damped) along c.", "Up to 8 eV, the mean ε₂ of the transitions between bands has a local peak of 60 at 0.5 eV. For light polarised across c, the ε₂ of the transitions between bands is already over 1 at 0.3 eV, the lowest energy that is looked at, so no onset is given.", "At 633 nm, by axis, ε is −9.3 + 9.9i across c and −19 + 15i along c. Depending on the polarisation, it reflects 67% across c and 77% along c, a contrast of 10 points.", "The absorption of a small sphere of it in water has no strong, clear peak between 0.5 and 5 eV, but rises to 79 μm² per μm³ by 5 eV. The sphere's plasmon needs ε₁ near −3.5 and a small ε₂.", "From 4.27 eV to 5.06 eV, ε₁ is negative for one polarisation and positive for another, and that is the widest of several such stretches. But to count as hyperbolic it has to be larger in size than ε₂ in both, and no such range is 0.05 eV wide. Within that stretch it comes nearest at 4.72 eV, where ε is 0.38 + 4.8i across c and −2.1 + 6.2i along c."]}, "run_times": {"this_property": ["r²SCAN single point with independent-particle optics (5 atoms, 512 k-points, 83 bands, k·p interpolation between the k-points): 57 s on 4 vCPUs (AMD EPYC)."]}}